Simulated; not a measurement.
{"fragment": "TiCp(NH)Cl3", "formula": "TiC5H6NCl3", "abbreviations": {"Cp": "cyclopentadienyl, C5H5"}, "face": "TiN(100)", "about": "Part of a network of reactions for the thermal atomic layer deposition of TiN on itself. The slab was cut from the crystal at rev-vdW-DF2's lattice (a = 4.230 Å), and is 6.4 Å thick, with its lowest 50% of atoms held and N and Ti outermost. In rev-vdW-DF2 it had the lowest surface energy of 6 endings with the film's own formula, of 6 low-index faces that aren't polar, each in its smallest cell. In rev-vdW-DF2's tests of this slab with Cl, CO and an adatom, a finer k-mesh than the energies' moved an energy of adsorption by up to 0.03 eV (1.4%), a wider cell (where the site was the same) by 0.010 eV (0.5%), and more held layers by 0.12 eV (6.2%), where the percentages are of those energies' mean size. Its low work function can bring the program's warning of density in the vacuum, but 7.5 Å more vacuum moved the energies of NH₃, NH₂ and Br by under 0.001 eV (0.1% of their binding). Vibrations are taken on a rigid slab, so by the reduced mass the stretch of a bond to one of its N, other than H's, can be a quarter or more too low.", "method": "Plane-wave PAW DFT. rev-vdW-DF2 made the structures and vibrations, from starts that learned potentials proposed, and r²SCAN+rVV10, optB88-vdW and RPBE are single points on those structures. optB88-vdW is close kin to rev-vdW-DF2, so their agreement shows little, and RPBE has no dispersion, so it binds large fragments too weakly. A star marks what is adsorbed. Each fragment is alone in its cell on a clean face, where a film that grows is crowded and rough. Energies are electronic, with no zero-point energy unless they say so. The slab is Ti60N60, with its lowest 60 atoms held, in a cell of 1.34 nm² by 25 Å, with a dipole correction. Its k-mesh is 2×2 shifted for structures and 2×2 shifted for energies, which are extrapolated from a Gaussian smearing of 0.2 eV. Each energy had a search for lower electronic states. rev-vdW-DF2's also tested for a magnet, and the other methods have spin only where it found one. Free molecules and solids were relaxed in rev-vdW-DF2 too, in cells and meshes of their own, and each method has one cutoff for them and the slab. Atoms count as bonded within 1.22 times the sum of their covalent radii plus 0.1 Å, and hollows of different stacking aren't told apart. Wavenumbers are with the slab held still, so by the reduced mass the stretch of a bond to one of its atoms is too low, by up to about half where that atom is much the lighter.", "search": "The learned potential PET-MAD relaxed 112 starts, which were made by docking it at random sites. It then tried 96 changes to the lowest. Another learned potential relaxed 144 more starts. DFT relaxed 2 of the proposed structures.", "known_errors": ["Against 9 binding energies of H, O and small molecules on Ru, Rh and Ir, derived from measurements, the mean absolute error was 0.33 eV (29% of the mean size) in rev-vdW-DF2, 0.49 (43%) in r²SCAN+rVV10, 0.33 (29%) in optB88-vdW and 0.29 (25%) in RPBE. In rev-vdW-DF2, all of them were too strong. RPBE's error is mostly that of NH₃ and two alkanes, which it binds too weakly or not at all. In rev-vdW-DF2, 7 differences between them of over 0.2 eV (0.61 on average) were 25% off, and 100% had the right sign. So rev-vdW-DF2 missed our pass mark (0.2 eV and 25%, with differences under 50% off and 85% right in sign). Trends between faces are barely tested. No measured case had a halogen, a precursor or a large ligand, or was on Mo or a compound.", "In all 26 whole reactions that were checked against tabulated enthalpies (of metal halides, carbonyls and RuO₄), all four methods put the way from the gaseous precursor to the film too far uphill, by a mean 1.6 to 1.9 eV a molecule (47% to 57% of the mean size). Their spread doesn't show this error, and how it's shared among the steps is unknown.", "A random 75 early fragments were searched again, about three times as hard and from another seed. In rev-vdW-DF2 that found a state over 0.1 eV lower (3% of a mean formation energy) in 6 of them, by at most 0.8 eV. The larger ones among them had had about 50 to 65 starts on PET-MAD, where later ones have 112."], "first_starts_that_became_something_else_on_PET-MAD": {"TiCp(NH)Cl2* + Cl*": 59, "Ti(NHCl)CpCl2*": 4, "Ti(cyclo[CH(NH)CHCHCHCH])Cl3*": 3, "Ti(NH)Cl3* + (Cp)*": 3, "others": 4}, "formation_energy_eV": {"reaction": "Ti(solid) + 5 CH4(g) + 3 HCl(g) + NH3(g) → TiCp(NH)Cl3* + 10 H2(g)", "rev-vdW-DF2": -1.87, "r²SCAN+rVV10": -2.03, "optB88-vdW": -2.45, "RPBE": 1.05, "range": "3.50 eV, 189% of their mean size (0.58 eV without RPBE)", "signs": "differ, but only by RPBE's"}, "in_rev-vdW-DF2": {"bonded": "Ti to 1 Ti; Cl to 1 Ti (×3); N to 1 Ti", "bonds_to_the_slab_Å": {"Ti1–Ti(s)": [3.37], "Cl12–Ti(s)": [2.51], "Cl13–Ti(s)": [2.49], "Cl14–Ti(s)": [2.5], "N15–Ti(s)": [2.04]}, "own_bonds_Å": {"Ti1–C2": 2.38, "Ti1–C4": 2.41, "C2–C4": 1.41, "Ti1–C6": 2.41, "C4–C6": 1.42, "Ti1–C8": 2.37, "C6–C8": 1.42, "Ti1–C10": 2.35, "C2–C10": 1.42, "C8–C10": 1.42, "Ti1–Cl12": 2.6, "Ti1–Cl13": 2.5, "Ti1–Cl14": 2.48, "Ti1–N15": 1.85}, "bader_charge_e": -1.33, "bader_charges_e": {"Ti1": 1.85, "C2": -0.12, "C4": -0.12, "C6": -0.11, "C8": -0.12, "C10": -0.13, "Cl12": -0.68, "Cl13": -0.66, "Cl14": -0.66, "N15": -1.21}, "work_function_eV": {"clean": 3.18, "with_it": 3.61}, "d_band_centre_of_the_bonded_atoms_when_clean_eV": 0.79, "largest_move_of_a_slab_atom_Å": 0.24, "wavenumbers_cm-1": "39 57 60 81 103 118 125 157 170 175 207 222 225 250 251 252 284 313 365 464 486 594 599 665 763 804 811 826 832 834 897 909 1012 1017 1060 1061 1134 1256 1369 1372 1433 1439 3141 3148 3157 3166 3174 3403", "structure_Å": "Ti1 0.00 0.00 3.02; C2 0.82 0.74 5.13; H3 1.76 1.27 5.15; C4 0.65 -0.66 5.25; H5 1.44 -1.39 5.37; C6 -0.74 -0.94 5.11; H7 -1.19 -1.92 5.13; C8 -1.42 0.28 4.90; H9 -2.49 0.39 4.74; C10 -0.46 1.33 4.91; H11 -0.65 2.38 4.73; Cl12 2.19 -1.30 2.49; Cl13 1.55 1.87 2.43; Cl14 -0.91 -2.23 2.43; N15 -1.38 0.86 2.14; H16 -2.15 1.38 2.55; Ti(s) -1.42 0.86 0.09; Ti(s) 2.21 -1.31 -0.02; Ti(s) 1.49 1.62 -0.05; Ti(s) -0.71 -2.05 -0.05"}, "run_times": ["a search for a fragment's poses with the learned potential PET-MAD (136 atoms): 1,203 s on 16 vCPUs (Intel Xeon).", "relaxations with a learned potential, and not DFT (136 atoms): 45 s on one shared H100.", "rev-vdW-DF2 relaxation of a slab, 3 runs (120 to 136 atoms): 53 to 918 s each on 16 vCPUs (AMD EPYC).", "rev-vdW-DF2 single point on a slab, with a search for lower electronic states, 3 runs (120 to 136 atoms): 85 to 949 s each on 16 vCPUs (AMD EPYC, Intel Xeon).", "r²SCAN+rVV10 single point on a slab, with a search for lower electronic states, 2 runs (120 to 136 atoms): 297 to 971 s each on 16 vCPUs (Intel Xeon).", "optB88-vdW single point on a slab, with a search for lower electronic states, 2 runs (120 to 136 atoms): 63 to 86 s each on 16 vCPUs (AMD EPYC, Intel Xeon).", "RPBE single point on a slab, with a search for lower electronic states, 2 runs (120 to 136 atoms): 45 to 74 s each on 16 vCPUs (Intel Xeon).", "rev-vdW-DF2 force constants of an adsorbate by finite differences in the DFT code, 3 runs (136 atoms): 1,761 to 3,013 s each on 16 vCPUs (Intel Xeon)."]}